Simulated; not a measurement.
{"formula": "MnPdO4", "space_group": "C2/m", "property": "phonon spectrum", "method": {"name": "harmonic phonons by finite displacements in r²SCAN+U+rVV10", "program": "The DFT code for the forces and phonopy 4.13 for the interpolation, with our own scripts for the force constants and sums", "known_error": "In our tests of r²SCAN on magnetic insulators, mostly with a U, the highest optical frequency at Γ, without any longitudinal shift, was typically 1% from the measured one and at worst 35% (17 crystals), and the entropy, which lacks the spins' part, up to 22% too low (4)."}, "notes": ["The force constants are from frozen waves at 14 distinct wavevectors, on a superlattice that is at least 10 Å across.", "The LO–TO splitting is from Born charges and ε∞ found by perturbation theory with PBEsol+U, on the crystal as relaxed in PBEsol+U, with a U of 3.9 eV on Mn, so the longitudinal modes and the highest frequency are less sure than the rest.", "The optical frequencies at Γ are without the shift of the longitudinal modes.", "The sums over the modes are given whether or not the crystal survives to each temperature, and leave out anharmonicity, thermal expansion and the spins' part.", "An instability between the calculated wavevectors could be missed, as could a weak one to a uniform strain.", "The Debye temperature is that of a Debye spectrum with the same mean frequency, and can lie far from the usual one, which rests on the sound waves.", "The dispersion's lines are in the reciprocal axes of the conventional cell, and run from Γ up to the wave that doubles the primitive cell. A point with * is interpolated, which is least sure for the lowest branches, and can make a real mode imaginary. At ζ = 0 the longitudinal modes have their shift for that direction.", "Wavevectors q are in the reciprocal axes of the conventional cell.", "The remaining notes are on the crystal's structure and ground state.", "In our tests on oxides, the gap in r²SCAN with a U missed measured ones by 0.5 eV on average, and was about as often too wide as too narrow.", "r²SCAN+U+rVV10 can choose the wrong magnetic order, or give one to a crystal that really has none."], "caution": "Some of these results are doubtful; see the notes after them.", "structure": {"cell": {"a": 10.031, "b": 2.944, "c": 5.13, "beta": 120.54}, "sites": [["Mn", "2a", 0, 0, 0], ["Pd", "2d", 0, 0.5, 0.5], ["O", "4i", 0.1129, 0, 0.7926], ["O", "4i", 0.3896, 0, 0.7354]], "relaxed_in": "r²SCAN+U+rVV10 (U = 1.7 eV on Mn)", "starting_structure": "a calculated one from the Alexandria database"}, "values": {"has_imaginary_modes": false, "highest_frequency_cm-1": 658, "optical_frequencies_at_gamma_cm-1": [198, 242, 376, 440, 445, 467, 495, 514, 533, 543, 546, 551, 587, 595, 604], "highest_longitudinal_frequency_at_gamma_cm-1": 658, "frequencies_at_zone_boundary_cm-1": {"q = (1, 0, 0)": [40, 40, 71, 198, 243, 380, 446, 454, 460, 498, 518, 526, 535, 537, 565, 590, 595, 628], "q = (1, 0, 1/2)": [86, 95, 141, 165, 216, 269, 409, 502, 508, 535, 537, 542, 549, 552, 557, 574, 624, 635], "q = (0, 0, 1/2)": [101, 111, 147, 171, 214, 267, 422, 497, 516, 516, 538, 540, 546, 556, 559, 580, 635, 650], "q = (1/2, 1/2, 0)": [163, 186, 263, 294, 323, 399, 437, 442, 499, 510, 520, 522, 550, 556, 574, 586, 595, 599], "q = (1/2, 1/2, 1/2)": [176, 214, 238, 267, 358, 402, 429, 443, 480, 500, 507, 516, 517, 548, 570, 590, 592, 604]}, "dispersion_cm-1": {"(ζ, 0, 0)": {"ζ = 0": [0, 0, 0, 198, 242, 377, 440, 445, 467, 495, 514, 533, 543, 546, 551, 589, 595, 614], "ζ = 1/4*": [15, 16, 27, 198, 242, 377, 442, 444, 467, 497, 514, 532, 541, 544, 554, 587, 596, 617], "ζ = 1/2": [28, 29, 50, 198, 243, 378, 444, 446, 465, 499, 515, 530, 539, 540, 559, 586, 597, 623], "ζ = 3/4*": [37, 37, 65, 198, 243, 379, 445, 451, 462, 499, 516, 527, 537, 538, 564, 588, 596, 627], "ζ = 1": [40, 40, 71, 198, 243, 380, 446, 454, 460, 498, 518, 526, 535, 537, 565, 590, 595, 628]}, "(0, ζ, 0)": {"ζ = 0": [0, 0, 0, 198, 247, 376, 445, 467, 487, 495, 513, 533, 543, 546, 587, 595, 604, 651], "ζ = 1/4*": [72, 142, 206, 208, 328, 358, 447, 468, 474, 492, 525, 541, 554, 563, 587, 591, 592, 643], "ζ = 1/2": [161, 187, 263, 294, 323, 399, 432, 447, 499, 513, 514, 526, 543, 567, 568, 587, 593, 601], "ζ = 3/4*": [83, 143, 190, 204, 328, 358, 438, 480, 483, 489, 514, 540, 546, 569, 579, 585, 595, 614], "ζ = 1": [40, 40, 71, 198, 243, 380, 446, 454, 460, 498, 518, 526, 535, 537, 565, 590, 595, 628]}, "(0, 0, ζ)": {"ζ = 0": [0, 0, 0, 198, 242, 378, 440, 445, 467, 507, 533, 543, 546, 551, 587, 595, 604, 647], "ζ = 1/8*": [24, 42, 64, 189, 236, 364, 435, 455, 474, 507, 535, 543, 545, 551, 583, 594, 608, 649], "ζ = 1/4*": [49, 82, 126, 167, 219, 333, 428, 475, 485, 511, 539, 544, 544, 554, 575, 587, 618, 652], "ζ = 3/8*": [76, 121, 138, 181, 193, 295, 423, 493, 498, 518, 539, 543, 546, 556, 564, 581, 630, 652], "ζ = 1/2": [101, 111, 147, 171, 214, 267, 422, 497, 516, 516, 538, 540, 546, 556, 559, 580, 635, 650]}}, "density_of_states": {"bin_width_cm-1": 40, "percent_of_modes": [0, 2, 3, 4, 6, 4, 3, 3, 4, 2, 2, 8, 16, 17, 15, 7, 1]}, "mean_frequency_cm-1": 430, "mean_frequency_by_element_cm-1": {"Mn": 326, "Pd": 268, "O": 497}, "debye_temperature_of_the_mean_frequency_K": 826, "widest_gap_cm-1": 7, "branch_groups": [{"branches": 6, "range_cm-1": [0, 402], "kinetic_energy_percent": {"Pd": 40, "Mn": 36, "O": 24}}, {"branches": 12, "range_cm-1": [409, 658], "kinetic_energy_percent": {"O": 88}}], "zero_point_energy_meV_per_atom": 80.0, "vibrational_free_energy_meV_per_atom": {"50 K": 80, "100 K": 79, "200 K": 73, "298 K": 62, "600 K": -7, "1000 K": -151}, "vibrational_entropy_J_per_K_mol_atoms": {"50 K": 0.8, "100 K": 2.8, "200 K": 8.3, "298 K": 14.2, "600 K": 28.5, "1000 K": 40.4}, "isochoric_heat_capacity_J_per_K_mol_atoms": {"50 K": 1.6, "100 K": 4.7, "200 K": 12.2, "298 K": 17.3, "600 K": 22.6, "1000 K": 24.1}, "isochoric_specific_heat_at_298_K_J_per_g_K": 0.46, "mean_on_site_force_constant_N_per_m": {"Mn": 420, "Pd": 622, "O": 247}, "rms_displacement_along_one_axis_at_298_K_Å": {"Mn": 0.073, "Pd": 0.07, "O": 0.082}, "rms_displacement_along_one_axis_at_0_K_Å": {"Mn": 0.036, "Pd": 0.031, "O": 0.051}, "rms_displacement_by_axis_at_298_K_Å": {"Mn": {"a": 0.089, "b": 0.055, "c": 0.055}, "Pd": {"a": 0.086, "b": 0.051, "c": 0.051}, "O": {"a": 0.092, "b": 0.07, "c": 0.07}}}, "ground_state": {"method": "r²SCAN+U+rVV10", "program": "dft", "energy_above_hull_meV_per_atom": 76, "magnetic_order": "antiferromagnetic"}, "notes_on_the_results": {"notes": ["The zone's boundary is listed only where a wave doubles the cell. The softest mode there has 48% of its kinetic energy on Pd, 27% on O and 25% on Mn, and moves the atoms mostly along b.", "The displacements are rough, since they rest on long waves that slide layers, chains or molecules past one another.", "The forces are those of its calculated antiferromagnetic order at 0 K."]}, "run_times": {"this_property": ["r²SCAN+U+rVV10 single point, 116 runs (spin-polarised): from 12 s (12 atoms, 192 k-points) to 1.8 min (48 atoms, 48 k-points) on 16 vCPUs, summing to 1.9 h.", "PBEsol+U single point (12 atoms, 100 k-points, spin-polarised): 11 s on 4 vCPUs (AMD EPYC).", "PBEsol+U relaxation, 3 runs (12 atoms, spin-polarised): from 9 s (80 k-points, 2 steps) to 15 s (294 k-points, 2 steps) on 16 vCPUs (AMD EPYC), summing to 36 s.", "PBEsol+U single point with band energies, 3 runs (12 atoms, 294 k-points, spin-polarised): from 12 s (bands at 40 k-points) to 18 s (bands at 133 k-points) on 16 vCPUs (AMD EPYC), summing to 43 s.", "PBEsol+U DFPT permittivity and Born charges with their ground state (12 atoms, 120 k-points, further k-points of its own for the field's response, spin-polarised): 53 s on 16 vCPUs (AMD EPYC).", "phonopy, phonon spectrum and thermal properties from given force constants (6 atoms): 4 s on 4 vCPUs (AMD EPYC).", "phonopy, phonon density of states from given force constants (6 atoms): 3 s on 4 vCPUs (AMD EPYC).", "phonopy, phonon dispersion from given force constants (6 atoms): 2 s on 4 vCPUs (AMD EPYC).", "Together these used 30 vCPU-hours."]}}